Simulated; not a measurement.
{"formula": "Zr2Al", "space_group": "P6_3/mmc", "property": "dilute substitutional solute", "of": {"solute": "Nb"}, "method": {"name": "r²SCAN supercell, relaxed in a fixed cell and corrected for its strain", "program": "dft", "known_error": "In pure non-magnetic metals, plain r²SCAN missed 22 measured heats of solution by 0.13 eV on average and up to 0.5, 32 changes of volume by 0.6 Å³ and up to 3.8, with transition metals' the worst, and 18 bindings with a vacancy by 0.07 eV and up to 0.2, and all three heats at saturation were 0.3 to 0.7 eV too high; no compound was checked."}, "notes": ["One atom of Nb took the place of one of Zr or Al in a supercell of 48 atoms that repeats every 9.8 Å, and the atoms were relaxed in the fixed cell. Each of three unlike sites was calculated.", "Only the kinds of vacancy beside the solute were calculated, and the host's commonest may be another.", "An element's sites are numbered in the order in which the structure lists them."], "caution": "The crystal's structure or ground state is in some doubt; see the notes after the results.", "values": {"replaces": "Zr", "site": ["Zr", "2c", "1/3", "2/3", 0.25], "heat_of_solution_from_its_element_eV": 0.26, "chemical_potential_of_the_replaced_atom_for_that_heat_from_its_element_eV": -0.03, "heat_of_solution_at_saturation_eV": 0.26, "change_of_volume_Å3_per_solute_atom": -6.2, "strongest_binding_with_a_neighbouring_vacancy_eV": 0.07, "that_vacancy_is_of": "Al"}, "structure": {"cell": {"a": 4.899, "c": 5.937}, "sites": [["Zr", "2a", 0, 0, 0], ["Zr", "2c", "1/3", "2/3", 0.25], ["Al", "2d", "1/3", "2/3", 0.75]], "relaxed_in": "r²SCAN", "starting_structure": "a calculated one from the Materials Project"}, "ground_state": {"method": "r²SCAN", "program": "dft", "energy_above_hull_meV_per_atom": 11, "magnetic_order": "none"}, "notes_on_the_results": {"notes": ["Its heat of solution on Zr2 is 0.26 eV, counted from bcc Nb (space group Im-3m). That is for the growth of the host that favours the solute most, with a chemical potential, counted from the element at 0 K, of −0.03 eV for Zr, in equilibrium with solid Zr₄Al₃ from the Materials Project and solid Zr₃Al from the Materials Project. The heat would be 0.27 eV on Zr1 and 0.72 eV on Al, in the growth that favours each. None of the compounds of Nb that were calculated would form first in that growth, so the heat at saturation is the same. The higher the heat at saturation, the less dissolves.", "With the Nb on Zr2, relaxing moves the nearest atoms: 5 Al by 0.05 Å inwards; 6 Zr by 0.05 Å inwards. The Nb stays on the site, and as nearest neighbours has 5 Al at 2.77 to 2.93 Å and 6 Zr at 3.14 Å. By the cell's stress and the host's bulk modulus, each atom of Nb would shrink the crystal by 6.2 Å³, or 30% of a mean atom's volume. The Nb has next to no moment.", "On Zr1 the Nb would change the volume by −5.7 Å³, and has 8 Zr at 2.93 to 3.15 Å and 6 Al at 3.19 Å. On Al it would change the volume by +3.4 Å³, and has 11 Zr at 2.77 to 3.28 Å.", "Its binding energy with a vacancy of Al at 2.97 Å is 0.07 eV, so they attract. There the Nb, which is on Zr2, moves 0.11 Å away from the empty site. With other neighbours it is −0.19 eV for Zr1 at 3.19 Å and −0.30 eV for Al at 2.83 Å. Each is counted from the solute and the vacancy in cells of their own, with every cell corrected for its strain. A lone vacancy takes 2.03 eV on Al and 2.16 eV on Zr1, in the growth for which the heat of solution is given. No binding was calculated with the Nb on Zr1, where its heat is within 0.1 eV of the lowest.", "No site between the atoms was calculated. Each cell was relaxed again after the Nb, or a lone vacancy's neighbour, had been pushed 0.3 Å off its place, so that no symmetry could hold it. That gained no more than 0.02 eV. A lower form may still have been missed. Zero-point motion and the entropy of vibrations are left out.", "The remaining notes are on the crystal's structure and ground state.", "Learned potentials relaxed some other structures of this formula and put them higher, and DFT didn't calculate them, so one may still be lower."]}, "run_times": {"this_property": ["Choice of a supercell: 2 s on 16 vCPUs (Intel Xeon).", "r²SCAN single point, 3 runs (6 atoms, 1,440 k-points): 17 to 18 s each on 4 vCPUs, summing to 52 s.", "r²SCAN single point, 19 runs: from 23 s (48 atoms, 180 k-points) to 3.9 min (47 atoms, 3×3×3 k-mesh, spin-polarised) on 16 vCPUs, summing to 24 min.", "r²SCAN relaxation in a fixed cell, 24 runs (3×3×3 k-mesh): from 11 s (48 atoms, 4 steps) to 3.2 min (47 atoms, 7 steps) on 16 vCPUs, summing to 25 min.", "Together these used 13 vCPU-hours.", "Its runs, timed or not, include those on the perfect crystal, but not any shared ones behind its elements' energies and its competing phases."]}}